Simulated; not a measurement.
{"formula": "SrAlF5", "space_group": "C2/c", "property": "band gap", "method": {"name": "HSE06, without phonons or spin–orbit coupling, but for the values that name the coupling", "program": "dft"}, "values": {"band_gap_eV": 9.3, "gap_type": "direct", "valence_top_at": "Γ", "conduction_bottom_at": "Γ", "least_direct_gap_eV": 9.3, "band_gap_with_spin_orbit_eV": 9.3}, "structure": {"cell": {"a": 9.061, "b": 6.585, "c": 7.521, "beta": 114.7}, "sites": [["Sr", "4e", 0, 0.4537, 0.25], ["Al", "4a", 0, 0, 0], ["F", "4e", 0, 0.0534, 0.25], ["F", "8f", 0.0131, 0.2714, 0.9728], ["F", "8f", 0.2126, 0.0185, 0.6091]], "relaxed_in": "r²SCAN", "starting_structure": "a calculated one from the Alexandria database"}, "ground_state": {"method": "r²SCAN", "program": "dft", "energy_above_hull_meV_per_atom": 46, "band_gap_eV": 7.88, "magnetic_order": "none"}, "notes_on_the_results": {"notes": ["Spin–orbit coupling doesn't change the gap in r²SCAN on this structure, and so is taken not to change HSE06's.", "The remaining notes are on the crystal's structure and ground state.", "The crystal lies 46 meV per atom above another structure of this formula, a measured one (COD 1545625) in space group P2_1/c."], "on_the_method": {"known_error": "In our tests on 19 halides to which it gave over 6 eV, HSE06 was 2 eV narrower than the measured gap on average."}}, "run_times": {"this_property": ["HSE06 single point with band energies (14 atoms, 30 k-points, bands at 5 k-points): 9 s on 16 vCPUs (Intel Xeon).", "r²SCAN+SOC single point with band energies (14 atoms, 48 k-points, with a search for the band edges over many further k-points): 7 s on 16 vCPUs (Intel Xeon).", "Together these used 4.3 vCPU-minutes.", "Of these, the runs added for a study of the band edges with spin–orbit coupling (methods run: r²SCAN+SOC) used 1.9 vCPU-minutes.", "A calculation may also rest on runs that weren't added for it."]}}